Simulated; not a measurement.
{"formula": "Ir6ZnGa5", "space_group": "Immm", "property": "plasma frequency and Fermi velocity", "method": {"name": "r²SCAN", "program": "Our DFT code and BoltzTraP2 26.3.1", "known_error": "In our tests on 28 metals, its plasma frequencies missed the measured ones by 13% in the median and were mostly too high, most of all in the magnets Fe and FeSn, at 1.7 and 2.6 times the measured."}, "notes": ["BoltzTraP2 interpolated the bands from 1455 irreducible k-points. The sums over the Fermi surface are at 300 K, without spin–orbit coupling. The plasma frequency is Drude's, unscreened. All electrons are taken to have one mean free path λ, which isn't calculated. Correlations that make electrons heavier are left out."], "structure": {"cell": {"a": 4.266, "b": 6.04, "c": 12.801}, "sites": [["Ir", "4g", 0, 0.2543, 0], ["Ir", "8l", 0, 0.248, 0.3316], ["Zn", "2b", 0, 0.5, 0.5], ["Ga", "2c", 0.5, 0.5, 0], ["Ga", "4i", 0, 0, 0.1632], ["Ga", "4j", 0.5, 0, 0.3329]], "relaxed_in": "r²SCAN", "starting_structure": "a calculated one from the Alexandria database"}, "values": {"plasma_frequency_eV": 5.03, "rms_fermi_velocity_1e5_m_per_s": 9.82, "resistivity_times_mean_free_path_1e-16_ohm_m2": 21.4, "lowest_plasma_frequency_eV": 4.97, "highest_plasma_frequency_eV": 5.1, "resistivity_times_mean_free_path_along_best_axis_1e-16_ohm_m2": 21.1, "resistivity_times_mean_free_path_along_worst_axis_1e-16_ohm_m2": 22.0}, "ground_state": {"method": "r²SCAN", "program": "our DFT code", "energy_above_hull_meV_per_atom": 0, "magnetic_order": "none"}, "repeats": [{"of": "a sum over the Fermi surface", "report": ["Fermi surface at 300 K, on the structure that our DFT code relaxed, by BoltzTraP2 on VASP's bands in r²SCAN without spin–orbit coupling.", "The plasma frequency is 5.11 eV along a, 5.03 along b and 4.97 along c, with a root mean square of 5.04. The root-mean-square velocity is 9.79 × 10⁵ m/s. On its own k-mesh and at 300 K, this sum has 0.14 states per eV and atom at the Fermi level.", "With one mean free path for all electrons, the resistivity times that path is 20.9 × 10⁻¹⁶ Ω m² along a, 21.1 along b and 21.8 along c, with a harmonic mean of 21.3.", "Each run chooses its own uniform k-mesh, which here has 10,240 points, so part of any difference from another run may be the mesh's."], "run_times": {"this_calculation": ["BoltzTraP2, band interpolation and Boltzmann transport, 4 runs (12 atoms): from 11 s (6 bands, 93 irreducible k-points) to 17 s (7 bands, 1,455 irreducible k-points) on 4 vCPUs (AMD EPYC), summing to 54 s."]}}], "notes_on_the_results": {"notes": ["The plasma frequency is 5.10 eV along a, 5.02 along b and 4.97 along c, with a root mean square of 5.03. On their own k-mesh, these sums have 0.14 states per eV and atom at the Fermi level.", "The resistivity times λ is 21.1 × 10⁻¹⁶ Ω m² along a, 21.2 along b and 22.0 along c, with a harmonic mean of 21.4.", "The remaining notes are on the crystal's structure and ground state.", "Spin–orbit coupling takes the ground state's density of states at the Fermi level from 0.15 to 0.12 per eV per atom."]}, "run_times": {"this_property": ["Our DFT code, r²SCAN single point with band energies, 8 runs (12 atoms, 243 k-points): from 8 s (bands at 93 k-points) to 26 s (bands at 727 k-points) on 16 vCPUs (AMD EPYC), summing to 2.6 min.", "BoltzTraP2, band interpolation and Boltzmann transport, 4 runs (12 atoms): from 11 s (6 bands, 93 irreducible k-points) to 20 s (7 bands, 1,455 irreducible k-points) on 4 vCPUs (AMD EPYC), summing to 58 s.", "Together these used 46 vCPU-minutes."]}}